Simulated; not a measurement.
{"formula": "HfTi5Fe4", "space_group": "P4/mmm", "property": "electric field gradients and quadrupole couplings", "method": {"name": "r²SCAN", "program": "dft", "known_error": "In our tests on 74 crystals, 83 quadrupole couplings of various elements lay typically 10% from the measured ones, and within 25% four times in five, though small ones can be far off."}, "notes": ["The gradients are for atoms at rest. Vzz is the tensor's principal value of largest size. A coupling is the size of eQVzz/h, for the isotope's tabulated quadrupole moment Q (Stone, IAEA, INDC(NDS)-0833, 2021). A site's number counts its element's sites in the structure's order.", "Spin–orbit coupling is left out, which can move the gradients at and beside Hf. In our tests it moved some heavy elements' by next to nothing, and Bi's in Bi₂Se₃ by over half.", "The remaining notes are on the crystal's structure and ground state.", "r²SCAN puts the magnetic metals Cr, Fe and Co too low in energy beside many of their compounds, so one that has been made can seem unstable, most of all where that element is among its competing phases."], "caution": "Some of these results are doubtful; see the notes after them.", "structure": {"cell": {"a": 2.962, "c": 15.951}, "sites": [["Hf", "1a", 0, 0, 0], ["Ti", "1d", 0.5, 0.5, 0.5], ["Ti", "2h", 0.5, 0.5, 0.1328], ["Ti", "2h", 0.5, 0.5, 0.3162], ["Fe", "2g", 0, 0, 0.2246], ["Fe", "2g", 0, 0, 0.4083]], "relaxed_in": "r²SCAN", "starting_structure": "a calculated one from the Alexandria database"}, "values": {"sites": {"Hf": {"Vzz_1e21_V_per_m2": 0.66, "asymmetry": 0.0, "isotope": "177Hf", "quadrupole_coupling_size_MHz": 53.4, "highest_NQR_line_MHz": 11.4}, "Ti1": {"Vzz_1e21_V_per_m2": -0.07, "asymmetry": 0.0, "Vzz_axis": "along c", "isotope": "49Ti", "quadrupole_coupling_size_MHz": 0.438, "highest_NQR_line_MHz": 0.094}, "Ti2": {"Vzz_1e21_V_per_m2": 0.74, "asymmetry": 0.0, "Vzz_axis": "along c", "isotope": "49Ti", "quadrupole_coupling_size_MHz": 4.43, "highest_NQR_line_MHz": 0.949}, "Ti3": {"Vzz_1e21_V_per_m2": 0.01}, "Fe1": {"Vzz_1e21_V_per_m2": -0.34, "asymmetry": 0.0}, "Fe2": {"Vzz_1e21_V_per_m2": -0.73, "asymmetry": 0.0}}}, "ground_state": {"method": "r²SCAN", "program": "dft", "energy_above_hull_meV_per_atom": 50, "magnetic_order": "none", "kind_of_order_is_decided_in_this_method": false}, "notes_on_the_results": {"notes": ["At Ti1, a coarser mesh of k-points changes the gradient by 12%.", "At Hf, Fe1 and Fe2, a coarser mesh of k-points may change the gradient by up to a quarter, or by 0.04 × 10²¹ V/m² where it is small.", "At Ti3 the asymmetry comes out as 0.00, with Vzz along c, and 49Ti's coupling and highest NQR line as 0.035 and 0.007 MHz. Only Vzz is given as a value, and it shows only that the gradient is near zero, since in a metal so small a one may be mostly the k-mesh's noise.", "The remaining notes are on the crystal's structure and ground state.", "The magnetic order is undecided, since the lowest states are too close to rank with confidence."]}, "run_times": {"this_property": ["r²SCAN single point with electric field gradients (10 atoms, 2,904 k-points): 30 s on 16 vCPUs (AMD EPYC).", "r²SCAN single point with electric field gradients (10 atoms, 1,350 k-points): 52 s on 4 vCPUs (AMD EPYC).", "Together these used 11 vCPU-minutes."]}}